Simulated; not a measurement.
{"formula": "CaFeIrSi2", "space_group": "I-4m2", "property": "altermagnetism and spin splitting", "method": {"name": "r²SCAN", "program": "dft", "known_error": "Its classing of a given order agreed with a second analysis for all 137 antiferromagnets in our tests, so it is as sure as the calculated order and structure."}, "notes": ["In the calculated order, spins are opposed in half of the Fe–Fe pairs at 4.01 Å and in all at 5.67 Å. The real crystal's pattern can be another.", "The values leave out spin–orbit coupling.", "The remaining notes are on the crystal's structure and ground state.", "r²SCAN puts the magnetic metals Cr, Fe and Co too low in energy beside many of their compounds, so one that has been made can seem unstable, most of all where that element is among its competing phases.", "r²SCAN can give a metal moments that are too large, or that the real one lacks, and can choose the wrong order."], "caution": "The crystal's structure or ground state is in some doubt; see the notes after the results.", "structure": {"cell": {"a": 4.008, "c": 10.112}, "sites": [["Ca", "2a", 0, 0, 0], ["Fe", "2c", 0, 0.5, 0.25], ["Ir", "2d", 0, 0.5, 0.75], ["Si", "4e", 0, 0, 0.375]], "relaxed_in": "r²SCAN", "starting_structure": "a calculated one, made by putting other elements into a structure from the Materials Project or the Crystallography Open Database and relaxing it with the learned potential PET-OMat"}, "values": {"is_altermagnet": false, "largest_spin_moment_within_a_sphere_μB": 2.15}, "ground_state": {"method": "r²SCAN", "program": "dft", "energy_above_hull_meV_per_atom": 23, "magnetic_order": "antiferromagnetic"}, "notes_on_the_results": {"notes": ["It isn't an altermagnet, since a translation takes one spin's atoms to the other's, which makes the two spins' bands the same at every k-point. None of the orders that were searched is one.", "The remaining notes are on the crystal's structure and ground state.", "In its magnetic order, a distortion strains the crystal by up to 0.6% and shifts atoms by up to 0.02 Å, which is averaged out in the structure that is given."]}}